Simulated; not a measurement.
{"material": "amorphous Al₅₄Ba₂₅Si₁₆B₅ oxide", "nominal_atomic_percent": {"Al": 22.0, "B": 2.04, "Ba": 10.18, "O": 59.27, "Si": 6.52}, "how_its_cells_were_made": "The learned potential PET-MAD-S 1.6 cooled 6 melts of about 100 atoms (starting temperature 3800 to 4500 K) at 100 to 120 K/ps, with its pressure corrected to DFT's, to 45% of their starting temperature, and then to 300 K in a few ps. VASP, in r²SCAN+rVV10 without spin, then relaxed each glass's atoms and volume at 0 K. Springs kept the hot anions from pairing. So fast a quench leaves more disorder than a real glass has, and the composition may really crystallise or unmix.", "cell": "Number 5 of 6. One cell's values scatter about the glass's.", "atoms_in_the_cell": {"Al": 22, "B": 2, "Ba": 10, "O": 60, "Si": 7}, "structure": {"method": "A learned potential's quench, last relaxed in r²SCAN+rVV10 by our DFT code.", "cubic_cell_side_angstrom": 11.465, "positions_angstrom": {"Al": [[11.39, 7.99, 5.42], [5.8, 9.87, 1.7], [5.1, 1.86, 9.15], [8.54, 5.17, 2.19], [1.23, 7.03, 7.61], [8.52, 2.22, 1.28], [1.57, 1.14, 3.5], [10.21, 0.12, 3.09], [4.4, 6.52, 6.97], [1.94, 3.72, 5.18], [0.03, 4.24, 7.11], [6.13, 3.01, 0.6], [11.38, 10.84, 5.32], [6.27, 3.94, 7.44], [4.87, 8.73, 4.56], [2.31, 9.57, 3.59], [1.21, 5.4, 9.88], [8.55, 4.24, 5.32], [2.53, 6.68, 4.63], [6.88, 8.34, 6.98], [10.76, 2.3, 4.95], [3.19, 3.89, 8.14]], "B": [[1.0, 8.23, 10.07], [8.15, 7.07, 0.3]], "Ba": [[7.57, 0.15, 6.25], [8.35, 1.97, 9.53], [5.36, 4.67, 3.75], [2.99, 3.01, 0.09], [2.63, 10.56, 7.44], [9.7, 9.35, 9.15], [0.48, 0.12, 11.22], [11.43, 7.71, 1.55], [4.45, 7.25, 10.12], [8.16, 8.21, 3.76]], "O": [[7.26, 4.61, 8.73], [0.14, 3.78, 5.3], [6.25, 2.23, 7.85], [9.27, 4.6, 10.38], [2.96, 6.91, 7.83], [9.14, 7.89, 11.46], [3.5, 2.25, 8.61], [5.66, 7.37, 7.78], [3.63, 9.6, 9.51], [11.26, 1.56, 3.38], [0.89, 8.38, 8.7], [10.52, 7.51, 6.89], [3.43, 0.08, 11.35], [3.51, 9.79, 4.82], [0.4, 4.34, 11.02], [7.7, 9.62, 7.75], [7.57, 10.01, 1.64], [5.3, 9.62, 0.02], [8.84, 0.77, 2.19], [4.88, 11.34, 2.12], [9.67, 5.0, 6.6], [0.55, 9.5, 6.11], [9.09, 2.59, 5.08], [5.4, 3.0, 10.47], [2.36, 1.1, 1.94], [4.23, 7.06, 5.23], [1.93, 3.97, 6.94], [8.43, 5.25, 3.89], [0.01, 1.01, 6.09], [2.36, 2.17, 4.59], [1.24, 6.85, 5.83], [7.66, 3.74, 1.63], [6.9, 4.15, 5.86], [4.63, 4.72, 7.35], [10.13, 5.09, 1.41], [10.92, 2.79, 7.95], [5.46, 8.64, 2.91], [5.34, 0.18, 9.55], [1.11, 10.93, 3.95], [0.54, 9.18, 10.9], [0.67, 0.43, 8.66], [2.78, 4.73, 9.64], [7.35, 6.41, 10.75], [8.0, 7.09, 6.28], [9.78, 10.94, 4.64], [10.01, 2.62, 0.41], [9.19, 11.22, 11.07], [9.61, 0.48, 7.87], [6.26, 9.12, 5.52], [8.99, 6.6, 8.68], [0.4, 5.57, 8.3], [4.86, 3.56, 1.62], [2.73, 4.99, 4.29], [10.6, 7.99, 3.94], [7.2, 1.65, 0.35], [2.02, 7.85, 3.46], [10.29, 10.34, 1.83], [7.83, 6.65, 1.59], [2.58, 9.99, 1.9], [1.44, 7.0, 10.59]], "Si": [[4.49, 10.58, 10.43], [8.85, 10.83, 1.11], [9.27, 6.53, 7.07], [3.39, 11.33, 1.53], [10.35, 4.19, 0.09], [11.06, 1.18, 7.74], [8.17, 5.57, 9.62]]}}, "density": {"method": "The volume that VASP's r²SCAN+rVV10 gave after the learned potential's quench.", "known_error": "It was 4% from the measured density (root mean square) in 45 oxide glasses and dense films.", "g_per_cm3": 3.47}, "thermal_conductivity": {"method": "Calculated by the harmonic theory of Allen and Feldman, in r²SCAN+rVV10 without spin, by our plane-wave PAW DFT code. That relaxed the cell's atoms again at its volume, to 0.003 eV/Å, and found its force constants by perturbation theory, at 500 eV and Γ. They were interpolated to 4×4×4 wavevectors, with the long-ranged forces of the Born charges. A mode's diffusivity sums its couplings to the others by the heat flux, and we gave that sum's delta function a Gaussian's standard deviation of 1.3 meV, which is four spacings of the lower half of the modes. The modes have Bose–Einstein statistics, and the structure is frozen at every temperature. Anharmonicity, the long free paths of sound waves, any electrons' heat and a film's interfaces are left out.", "known_error": "It usually reads low, and it failed its check on films. For about 55 bulk oxide glasses at room temperature, it gave a median 0.8 of the measured value, and 0.65 to 1.1 for eight in ten. About a quarter of those were measured as diffusivities, which we multiplied by our own heat capacities. For 19 oxide and nitride films the median was 0.8 too, but that range was 0.5 to 1.6, and it predicted the changes between one laboratory's films no better than assuming none. In–Zn and In–Ga–Zn oxides read 0.45 to 0.75, and no oxide of Hf or Zr could be checked. Other temperatures are nearly unchecked, and the cold values can be much lower still, as Si₃N₄'s was at 100 K.", "at_300_k_w_per_m_k": 0.634, "along_x_y_and_z_at_300_k_w_per_m_k": [0.669, 0.583, 0.65], "by_temperature_w_per_m_k": {"100 K": 0.321, "150 K": 0.442, "200 K": 0.527, "250 K": 0.589, "300 K": 0.634, "400 K": 0.694, "500 K": 0.728, "600 K": 0.75}}, "dielectric_response": {"method": "Perturbation theory in r²SCAN+rVV10 by our DFT code, on a shifted 2×2×2 mesh, with the ions' part from the harmonic modes at Γ. One soft mode can dominate that part in a cell.", "known_error": "These weren't themselves checked against measurements. In 356 oxide cells both constants were a median 2% above those of a method in VASP, whose static constant erred by about 25% against measured oxides. That one was 1.6 to 1.8 times too high for five of nine films with much La or Zr, and only 0.4 to 0.6 of the four highest measured constants, those of Nb₂O₅, SrTa₂O₆, LaLuO₃ and a bismuth borate.", "electronic_dielectric_constant": 2.64, "static_dielectric_constant": 8.05, "mean_born_charges_e": {"Al": 2.54, "B": 2.03, "Ba": 2.59, "O": -1.79, "Si": 3.03}}, "run_times": ["r²SCAN+rVV10 relaxation, perturbation theory with a field and Allen–Feldman sums in our DFT code (101 atoms): 388 s on 16 vCPUs (AMD EPYC)."]}